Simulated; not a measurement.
{"formula": "La2CoPN", "space_group": "P2_1/m", "property": "plasma frequency and Fermi velocity", "method": {"name": "r²SCAN", "program": "The DFT code and BoltzTraP2 26.3.1", "known_error": "In our tests on 28 metals, its plasma frequencies missed the measured ones by 13% in the median and were mostly too high, most of all in the magnets Fe and FeSn, at 1.7 and 2.6 times the measured."}, "notes": ["BoltzTraP2 interpolated the bands from 154 irreducible k-points. The sums over the Fermi surface are at 300 K, without spin–orbit coupling. The plasma frequency is Drude's, unscreened. All electrons are taken to have one mean free path λ, which isn't calculated. Correlations that make electrons heavier are left out.", "These are the figures of the magnetic order that is given, and can change much with that order.", "The remaining notes are on the crystal's structure and ground state.", "r²SCAN can give a metal moments that are too large, or that the real one lacks, and can choose the wrong order.", "r²SCAN puts the magnetic metals Cr, Fe and Co too low in energy beside many of their compounds, so this crystal's energy above the hull may be too high."], "values": {"plasma_frequency_eV": 1.77, "rms_fermi_velocity_1e5_m_per_s": 2.59, "resistivity_times_mean_free_path_1e-16_ohm_m2": 43.5, "lowest_plasma_frequency_eV": 1.04, "highest_plasma_frequency_eV": 2.64, "resistivity_times_mean_free_path_along_best_axis_1e-16_ohm_m2": 20.7, "resistivity_times_mean_free_path_along_worst_axis_1e-16_ohm_m2": 110}, "structure": {"cell": {"a": 6.329, "b": 3.947, "c": 8.3, "beta": 108.77}, "sites": [["La", "2e", 0.2133, 0.25, 0.3911], ["La", "2e", 0.2239, 0.25, 0.9637], ["Co", "2e", 0.5173, 0.25, 0.7447], ["P", "2e", 0.674, 0.25, 0.3004], ["N", "2e", 0.8287, 0.25, 0.8295]], "relaxed_in": "r²SCAN", "starting_structure": "a calculated one from the Alexandria database"}, "ground_state": {"method": "r²SCAN", "program": "dft", "energy_above_hull_meV_per_atom": 140, "magnetic_order": "antiferromagnetic"}, "notes_on_the_results": {"notes": ["The plasma frequency is 2.64 eV along b, 1.15 at 10° from the normal to the ab plane and 1.04 at 10° from a, with a root mean square of 1.77. On their own k-mesh, these sums have 0.35 states per eV and atom at the Fermi level.", "The resistivity times λ is 20.7 × 10⁻¹⁶ Ω m² along b, 85.9 at 8° from [101] and 110 at 8° from [10−1], with a harmonic mean of 43.5."]}, "run_times": {"this_property": ["r²SCAN single point with band energies, 3 runs (20 atoms, 240 k-points, spin-polarised): from 61 s (bands at 59 k-points) to 2.0 min (bands at 320 k-points) on 16 vCPUs (AMD EPYC), summing to 4.2 min.", "BoltzTraP2, band interpolation and Boltzmann transport, 2 runs (20 atoms, 24 bands): 4 s (59 irreducible k-points) and 4 s (154 irreducible k-points) on 4 vCPUs (AMD EPYC).", "Together these used 67 vCPU-minutes."]}}